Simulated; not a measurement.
{"formula": "Cs2CrBr2Cl2", "space_group": "Cmce", "property": "Bader charges", "method": {"name": "r²SCAN+U+rVV10 (U = 1 eV on Cr), with Bader's analysis of the density", "program": "our DFT code", "known_error": "In our tests on over 100 crystals, our DFT code's and VASP's mean charges of an element differed by 0.01 e in the median, and by about 0.3 e at most, in perchlorates, where our DFT code's match a calculation with all the electrons."}, "notes": ["A Bader charge is not an oxidation state: in a salt it's usually smaller, and in an alloy it also counts how the atoms share the space.", "Our own script averages the atoms' charges, and gives any maximum of the density on a bond between two like atoms of a non-metal or metalloid to those atoms.", "The remaining notes are on the crystal's structure and ground state.", "In our tests on five chlorides and bromides, the gap in r²SCAN with a U was up to 1.5 eV too narrow.", "r²SCAN+U+rVV10 can choose the wrong magnetic order, or give one to a crystal that really has none."], "caution": "The crystal's structure or ground state is in some doubt; see the notes after the results.", "values": {"mean_charges_e": {"Cs": 0.85, "Cr": 1.33, "Br": -0.74, "Cl": -0.77}, "mean_basin_volumes_Å3": {"Cs": 37.4, "Cr": 12.2, "Br": 41.5, "Cl": 28.2}}, "structure": {"cell": {"a": 17.071, "b": 7.387, "c": 7.387}, "sites": [["Cs", "8d", 0.3631, 0, 0], ["Cr", "4a", 0, 0, 0], ["Br", "8d", 0.1519, 0, 0], ["Cl", "8f", 0, 0.2294, 0.2294]], "relaxed_in": "r²SCAN+U+rVV10 (U = 1 eV on Cr)", "starting_structure": "a calculated one, made by putting other elements into a structure from the Materials Project or the Crystallography Open Database and relaxing it with the learned potential PET-OMat"}, "ground_state": {"method": "r²SCAN+U+rVV10", "program": "our DFT code", "energy_above_hull_meV_per_atom": 0, "magnetic_order": "ferromagnetic", "kind_of_order_is_decided_in_this_method": false}, "notes_on_the_results": {"notes": ["The basins leave out 3% of the cell, where the density is under 0.001 electrons per bohr³.", "The remaining notes are on the crystal's structure and ground state.", "The magnetic order is undecided, since the lowest states are too close to rank with confidence.", "The gap depends on the order: in r²SCAN+U+rVV10 and on the same k-points, another state, with opposed spins and no net moment, has a gap that is 0.05 eV wider."]}, "run_times": {"this_property": ["Our DFT code, r²SCAN+U+rVV10 single point with Bader charges (14 atoms, 96 k-points, spin-polarised): 21 s on 16 vCPUs (AMD EPYC)."]}}